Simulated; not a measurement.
{"formula": "SrCa5Te6", "space_group": "C2/m", "property": "band gap", "method": {"name": "HSE06, without phonons or spin–orbit coupling, but for the values that name the coupling", "program": "dft", "known_error": "In our tests on 150 semiconductors to which it gave 1 to 4 eV, HSE06 missed the measured gap by 0.3 eV on average, and was up to about 1 eV too narrow in ionic ones."}, "notes": ["HSE06's band edges were sought on its k-mesh, at points where the ground state's bands lie at or near their edges, and where its own levels pointed to a narrower gap. So a place that symmetry doesn't fix is usually taken from those bands, and is only rough.", "The change that spin–orbit coupling makes to the gap is from HSE06 made self-consistent with it.", "In our tests on 16 gaps under 4 eV, HSE06 with the coupling was 0.2 eV narrower than measured on average, and it can be 1 eV narrower in an ionic crystal.", "Coordinates of k are in the reciprocal axes of the conventional cell."], "structure": {"cell": {"a": 7.842, "b": 13.582, "c": 7.838, "beta": 109.48}, "sites": [["Sr", "2a", 0, 0, 0], ["Ca", "2d", 0, 0.5, 0.5], ["Ca", "4g", 0, 0.3328, 0], ["Ca", "4h", 0, 0.165, 0.5], ["Te", "4i", 0.2559, 0, 0.746], ["Te", "8j", 0.2447, 0.3297, 0.7456]], "relaxed_in": "r²SCAN+rVV10", "starting_structure": "a calculated one from the Alexandria database"}, "values": {"band_gap_eV": 2.31, "gap_type": "indirect", "valence_top_at": "Γ", "conduction_bottom_at": "zone-boundary point k = (0, 1, 0)", "least_direct_gap_eV": 3.04, "least_direct_gap_at": "near k = (0, 0.82, 0)", "band_gap_with_spin_orbit_eV": 2.0, "least_direct_gap_with_spin_orbit_eV": 2.81}, "ground_state": {"method": "r²SCAN+rVV10", "program": "dft", "energy_above_hull_meV_per_atom": 6, "band_gap_eV": 1.91, "band_gap_with_spin_orbit_eV": 1.64, "magnetic_order": "none"}, "run_times": {"this_property": ["HSE06 single point with band energies, 2 runs (12 atoms): 24 s (12 k-points, bands at 1 k-point) and 27 s (3×3×3 k-mesh, bands at 5 k-points) on 16 vCPUs (AMD EPYC).", "HSE06+SOC single point with band energies (12 atoms, 12 k-points, bands at 1 k-point): 1.8 min on 32 vCPUs (AMD EPYC).", "Together these used 70 vCPU-minutes."]}}